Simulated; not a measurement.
{"property": "hyperfine couplings of a paramagnetic defect, as ESR and ENDOR would see them", "host": "silicon", "formula": "Si", "defect": "Cd on a site of Si", "symbol": "Cd_Si", "charge": 1, "spin_S": "3/2", "method": "Every coupling is calculated by DFT, and not measured, in the plane-wave PAW program VASP 6.6.1 (a patched build), with the tensors as in Szász, Hornos, Marsman and Gali (Phys. Rev. B 88, 075202). Each is under its method's name: the screened hybrid HSE06; DD-PBE0, an unscreened hybrid with a share of 1/ε∞ = 0.089 of exact exchange (with ε∞ from HSE06 in our DFT code); the meta-GGA r²SCAN; or the GGA PBEsol. With less exact exchange a trapped carrier tends to spread further. The cell has 216 sites, on r²SCAN's lattice from our DFT code, with the Γ point alone, a cutoff of 400 eV and the PAW files Cd_GW and Si_GW. The starting structure and the spin came from an earlier search over sites, shapes and spins, in r²SCAN and HSE06 in our DFT code. HSE06 relaxed it at that spin, aiming at forces under 0.05 eV/Å. Each method was then made self-consistent at that one structure and spin, from HSE06's orbitals. To show the one k-point's error, which is probably smaller in the hybrids, PBEsol was also run on a 2×2×2 Monkhorst–Pack mesh. It leaves out the frozen core's polarisation at Cd and Si. No zero-field splitting is given, since this method can't give one for spins on heavier atoms or on separate anions. The calculation is scalar-relativistic, with no spin–orbit coupling, and so has no g shift and no orbital term. It has no vibrations either. Nuclear spins, moments and abundances are from EasySpin's table, after Stone (IAEA INDC(NDS)-0658 and 0650).", "lab_check": "For nuclei other than transition-metal guests' own, the method passed its check against 73 measured couplings of 45 centres: HSE06's median error in a coupling's size was 7%, with 65 within 30%. DD-PBE0's was 7%, r²SCAN's 10% and PBEsol's 19%. HSE06's median error in 16 measured quadrupole couplings' sizes was 8%, and 58 of 71 centres had the point group of their source's model. Signs weren't checked, and many of the measured values were read from abstracts or from others' tables. Another 8 measured centres have no finished calculation.", "known_error": "In tests in HSE06 on a few centres, the largest coupling of the atom with the most spin changed by up to 7% in a cell twice as large (5 centres, in SiC, AlN, Si₃N₄ and HfO₂), by up to 3% with a higher cutoff and finer grids (9 centres), and by under 1% when relaxed further (10). In the first two of those tests, weaker couplings changed by up to 11% and 6%. All of those were at the Γ point. For five more centres in smaller cells of InGaZnO₄, In₂O₃ and ZnO, three of them at a mean-value point, the higher cutoff and finer grids changed none by over 4%. In narrower gaps the spin reaches further, and the errors are larger: for Se⁺ in Si, in PBEsol, 512 sites on a mesh changed the nearest Si's coupling by about 20%, and a weaker one by over a factor of two. Each PAW file was tested on a few small radicals or free ions, against all-electron X2C in PySCF in the same functional, with the coupling's operator by our own code. Each isotope below has VASP's error in a for the worst test with s-like spin, and for the worst with pure p or d spin, whose a comes from polarisation alone, where there was such a test. Those errors are percentages of the all-electron HSE06 value, and a positive one lies on the side away from zero. With p or d spin, much of r²SCAN's and PBEsol's difference from HSE06 in a is this error in the core's treatment, so b and the atoms' spins compare the functionals more fairly. The field gradients weren't tested in that way. Quadrupole couplings of B, Zn, Ga, Ge and In may be somewhat off. Searching 47 defects again, with three times the random moves, found a state that was over 0.1 eV lower at 5 of their 154 stable charges (3%), all in oxides.", "definitions": "Couplings are for H = S·A·I, with the state's whole spin S, and include the sign of the isotope's magnetic moment. The isotropic part a is the contact term. The axial part b is half of the dipolar principal value of largest size, so an axial tensor has a + 2b along its axis and a − b across it. At g = 2, 28.0 MHz splits a line by 1 mT. Vzz is the electric field gradient's principal value of largest size, and η is |Vxx − Vyy|/|Vzz|. In the methods other than HSE06, b and Vzz are from the principal values whose axes lie nearest to HSE06's. An atom's spin is the net spin, in electrons, of all the space that is nearer to it than to any other atom, so a vacancy's is shared among its neighbours. The parts by angular momentum are those within its PAW sphere, which misses much of a diffuse orbital and can take in some of a neighbour's. Places are in Å from the defect's middle. They and the axes are in the Cartesian frame of the primitive cell below. A small v is a vacancy.", "notes": ["Another state, with S = 1/2, was relaxed too, and in HSE06 lies 0.12 eV above this one.", "In PBEsol on the mesh a level is partly filled, or a filled one lies above an empty one, so there the state isn't a gapped ground state at this spin."], "structure_in_HSE06": {"in_words": "One Cd lies on a 4-fold site of Si, with 4 Si at 2.58 Å.", "atoms_as_element_x_y_z_spin": ["Cd 0.00 0.00 0.00 0.37", "Si -1.50 1.49 -1.49 0.30", "Si 1.49 -1.50 -1.49 0.30", "Si -1.49 -1.49 1.49 0.30", "Si 1.49 1.49 1.50 0.30"]}, "spin_on_all_atoms_by_element": {"HSE06": {"Cd": 0.37, "Si": 2.63}, "DD-PBE0": {"Cd": 0.32, "Si": 2.68}, "r²SCAN": {"Cd": 0.31, "Si": 2.69}, "PBEsol": {"Cd": 0.27, "Si": 2.73}, "PBEsol on the mesh": {"Cd": 0.32, "Si": 2.68}}, "isotopes": {"¹¹¹Cd": {"I": "1/2", "γ/2π_MHz/T": -9.069, "natural_abundance_percent": 12.8, "tests_on_radicals": {"with s-like spin": {"all_electron_a_in_HSE06_MHz": -3658, "VASP's_error_percent": {"HSE06": -2, "r²SCAN": -4, "PBEsol": 2}}, "VASP's_error_in_b_in_HSE06_percent": 3}}, "²⁹Si": {"I": "1/2", "γ/2π_MHz/T": -8.465, "natural_abundance_percent": 4.6832, "tests_on_radicals": {"with s-like spin": {"all_electron_a_in_HSE06_MHz": -416, "VASP's_error_percent": {"HSE06": 1, "r²SCAN": -5, "PBEsol": 2}}, "with pure p spin": {"all_electron_a_in_HSE06_MHz": -145, "VASP's_error_percent": {"HSE06": 3, "r²SCAN": -15, "PBEsol": 8}}, "VASP's_error_in_b_in_HSE06_percent": -1}}}, "about_the_shells": "No symmetry was imposed on the runs. The approximate point group has those of the crystal's operations that keep the nearby atoms within 0.07 Å (0.2 Å in a flexible network, if its bonds match), and the main spins and their couplings within 15%, in HSE06 or on a mesh if one was run. Spins and tensors are averaged over it, since the supercell and its k-point often have less symmetry than the defect. Where they split like nuclei by more than that, the group found is too low. A shell is the nuclei of one element that lie about as far from the defect's middle and whose principal values match within about 5% of the largest, by symmetry or by chance. Its values are their mean, and its place, neighbours and axis are those of one of them. Only the defect's own atoms, those with the most spin and the most strongly coupled are given, and none that lies nearly as close to the defect's image in the next cell. The values are for one frozen structure, whose spin can be gathered on fewer atoms than ESR finds. A real centre that hops or tunnels between like distortions shows their average, and one on another of the host's sites may differ.", "approximate_point_group": "Td", "shells": [{"nucleus": "¹¹¹Cd", "count": 1, "role": "the defect's own and the one with the most spin in HSE06", "place_Å": "0.00 0.00 0.00", "neighbours": "4 Si at 2.58 Å", "spin_on_each_atom": {"HSE06": 0.367, "DD-PBE0": 0.319, "r²SCAN": 0.314, "PBEsol": 0.27, "PBEsol on the mesh": 0.318}, "spin_in_its_sphere_in_HSE06": {"s": -0.014, "p": 0.213, "d": 0.032, "f": 0.003}, "isotropic_a_MHz": {"HSE06": 185, "DD-PBE0": 126, "r²SCAN": 148, "PBEsol": 55.6, "PBEsol on the mesh": 66.9}, "axial_b_MHz": {"HSE06": 0.0, "DD-PBE0": 0.0, "r²SCAN": 0.0, "PBEsol": 0.0, "PBEsol on the mesh": 0.0}, "principal_values_in_HSE06_MHz": [185, 185, 185]}, {"nucleus": "²⁹Si", "count": 4, "place_Å": "1.49 -1.50 -1.49", "from_the_nearest_atom_with_the_most_spin_Å": 2.58, "neighbours": "3 Si at 2.33 Å and 1 Cd at 2.58 Å", "spin_on_each_atom": {"HSE06": 0.302, "DD-PBE0": 0.263, "r²SCAN": 0.266, "PBEsol": 0.218, "PBEsol on the mesh": 0.243}, "spin_in_its_sphere_in_HSE06": {"s": 0.008, "p": 0.119, "d": 0.004}, "isotropic_a_MHz": {"HSE06": -17.7, "DD-PBE0": -14.3, "r²SCAN": -21.5, "PBEsol": -13.9, "PBEsol on the mesh": -16.1}, "axial_b_MHz": {"HSE06": -12.2, "DD-PBE0": -10.4, "r²SCAN": -10.6, "PBEsol": -8.2, "PBEsol on the mesh": -9.39}, "principal_values_in_HSE06_MHz": [-42.1, -5.45, -5.45], "axis_of_b_in_HSE06": "0.58 -0.58 -0.58"}, {"nucleus": "²⁹Si", "count": 12, "place_Å": "-4.11 4.11 -1.37", "from_the_nearest_atom_with_the_most_spin_Å": 5.97, "neighbours": "4 Si at 2.35 to 2.36 Å", "spin_on_each_atom": {"HSE06": 0.036, "DD-PBE0": 0.035, "r²SCAN": 0.036, "PBEsol": 0.034, "PBEsol on the mesh": 0.036}, "spin_in_its_sphere_in_HSE06": {"s": 0.002, "p": 0.015, "d": 0.001}, "isotropic_a_MHz": {"HSE06": -4.43, "DD-PBE0": -3.92, "r²SCAN": -5.62, "PBEsol": -3.97, "PBEsol on the mesh": -5.5}, "axial_b_MHz": {"HSE06": -1.74, "DD-PBE0": -1.64, "r²SCAN": -1.65, "PBEsol": -1.44, "PBEsol on the mesh": -1.56}, "principal_values_in_HSE06_MHz": [-7.91, -2.73, -2.64], "axis_of_b_in_HSE06": "0.62 -0.62 0.48"}, {"nucleus": "²⁹Si", "count": 12, "place_Å": "-5.46 -5.46 0.00", "from_the_nearest_atom_with_the_most_spin_Å": 7.72, "neighbours": "4 Si at 2.35 Å", "spin_on_each_atom": {"HSE06": 0.016, "DD-PBE0": 0.016, "r²SCAN": 0.016, "PBEsol": 0.017, "PBEsol on the mesh": 0.017}, "spin_in_its_sphere_in_HSE06": {"s": 0.001, "p": 0.007, "d": 0.001}, "isotropic_a_MHz": {"HSE06": -1.6, "DD-PBE0": -1.47, "r²SCAN": -2.22, "PBEsol": -1.66, "PBEsol on the mesh": -2.91}, "axial_b_MHz": {"HSE06": -0.79, "DD-PBE0": -0.8, "r²SCAN": -0.81, "PBEsol": -0.79, "PBEsol on the mesh": -0.63}, "principal_values_in_HSE06_MHz": [-3.17, -0.88, -0.75], "axis_of_b_in_HSE06": "0.68 0.68 0.27"}, {"nucleus": "²⁹Si", "count": 12, "place_Å": "-2.75 -2.75 -0.01", "from_the_nearest_atom_with_the_most_spin_Å": 3.89, "neighbours": "4 Si at 2.33 to 2.36 Å", "spin_on_each_atom": {"HSE06": 0.033, "DD-PBE0": 0.034, "r²SCAN": 0.031, "PBEsol": 0.035, "PBEsol on the mesh": 0.037}, "spin_in_its_sphere_in_HSE06": {"p": 0.011, "d": 0.004}, "isotropic_a_MHz": {"HSE06": 1.04, "DD-PBE0": 0.77, "r²SCAN": -0.84, "PBEsol": 0.09, "PBEsol on the mesh": -1.14}, "axial_b_MHz": {"HSE06": -1.21, "DD-PBE0": -1.14, "r²SCAN": -1.12, "PBEsol": -1.02, "PBEsol on the mesh": -1.02}, "principal_values_in_HSE06_MHz": [2.28, 2.24, -1.38], "axis_of_b_in_HSE06": "0.69 0.69 0.19"}, {"nucleus": "²⁹Si", "count": 12, "place_Å": "-6.81 6.81 -1.36", "from_the_nearest_atom_with_the_most_spin_Å": 9.73, "neighbours": "4 Si at 2.35 to 2.36 Å", "spin_on_each_atom": {"HSE06": 0.009, "DD-PBE0": 0.011, "r²SCAN": 0.011, "PBEsol": 0.012, "PBEsol on the mesh": 0.011}, "spin_in_its_sphere_in_HSE06": {"p": 0.004}, "isotropic_a_MHz": {"HSE06": -0.34, "DD-PBE0": -0.27, "r²SCAN": -0.88, "PBEsol": -0.38, "PBEsol on the mesh": -1.58}, "axial_b_MHz": {"HSE06": -0.47, "DD-PBE0": -0.51, "r²SCAN": -0.52, "PBEsol": -0.51, "PBEsol on the mesh": -0.36}, "principal_values_in_HSE06_MHz": [-1.29, 0.16, 0.11], "axis_of_b_in_HSE06": "0.69 -0.69 0.20"}], "agreement_between_methods": {"about": "Each is against HSE06. The overlap is 1 − Σ|s − s′|/Σ(|s| + |s′|) over all atoms, and is 1 where their spins are the same. The counts and the mean are over the shells above that have a principal value of 5 MHz or more in HSE06, and the mean is of the changes' sizes, in the principal value whose axis lies nearest to that of HSE06's largest.", "DD-PBE0": {"overlap_of_the_atoms'_spins": 0.93, "shells_with_the_same_sign_of_a": "3 of 3", "same_strongest_shell": true, "mean_change_in_the_largest_principal_value_percent": 19}, "r²SCAN": {"overlap_of_the_atoms'_spins": 0.93, "shells_with_the_same_sign_of_a": "3 of 3", "same_strongest_shell": true, "mean_change_in_the_largest_principal_value_percent": 11}, "PBEsol": {"overlap_of_the_atoms'_spins": 0.85, "shells_with_the_same_sign_of_a": "3 of 3", "same_strongest_shell": true, "mean_change_in_the_largest_principal_value_percent": 37}}, "host_crystal": {"space_group": "Fd-3m", "primitive_cell_Å": ["0.0000 2.7221 -2.7221", "-2.7221 -2.7221 0.0000", "0.0000 2.7221 2.7221"], "supercell_matrix": [[-3, -6, -3], [-3, 0, 3], [-3, 0, -3]], "nearest_image_Å": 16.3}, "run_times": ["a rough start in PBEsol or PBEsol+U, an HSE06 relaxation, and the couplings in HSE06 and then in the three other methods, and in PBEsol on a mesh, in VASP (216 atoms): 9,009 s on 32 vCPUs (Intel Xeon).", "a rough start in PBEsol or PBEsol+U and an HSE06 relaxation of the other state, in VASP (216 atoms): 8,590 s on 32 vCPUs (AMD EPYC)."]}